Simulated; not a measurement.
{"formula": "Ca11ZnSb9", "space_group": "Iba2", "property": "Mössbauer parameters", "of": {"nucleus": "121Sb"}, "method": {"name": "r²SCAN+rVV10", "program": "dft", "known_error": "In our tests its isomer shifts missed 16 measured ones by 0.5 mm/s on average, and its quadrupole couplings missed 83 measured ones of various elements, three of them Sb's, by 10% in the median."}, "notes": ["The parameters are for atoms at rest. Velocities are for the γ ray of 37.13 keV. The coupling is eQVzz, for the ground level's tabulated quadrupole moment Q of −543 mb (Stone, IAEA, INDC(NDS)-0833, 2021). A site's number counts its element's sites in the structure's order.", "The isomer shift is against InSb, from the density at the nucleus by a straight line that is fitted to the measured shifts of 16 sites. In our tests that line put InSb itself at +0.47 mm/s, and not at zero. How well it ranks similar crystals hasn't been tested.", "Spin–orbit coupling is left out, which can move the gradients at and beside Sb. In our tests it moved some heavy elements' by next to nothing, and Bi's in Bi₂Se₃ by over half."], "structure": {"cell": {"a": 11.77, "b": 12.278, "c": 16.78}, "sites": [["Ca", "4a", 0, 0, 0], ["Ca", "8c", 0.0731, 0.2767, 0.0241], ["Ca", "8c", 0.0905, 0.2709, 0.3451], ["Ca", "8c", 0.1574, 0.1736, 0.6862], ["Ca", "8c", 0.1838, 0.4406, 0.8128], ["Ca", "8c", 0.1844, 0.4454, 0.5562], ["Zn", "4a", 0, 0, 0.2885], ["Sb", "4b", 0, 0.5, 0.4334], ["Sb", "8c", 0.0386, 0.3877, 0.1872], ["Sb", "8c", 0.1287, 0.1179, 0.1817], ["Sb", "8c", 0.1465, 0.1368, 0.8715], ["Sb", "8c", 0.1765, 0.177, 0.5046]], "relaxed_in": "r²SCAN+rVV10", "starting_structure": "a guess, made by putting other elements into another crystal's structure, and relaxing or resizing it with learned potentials"}, "values": {"sites": {"Sb1": {"isomer_shift_mm_per_s": 1.67, "quadrupole_coupling_mm_per_s": -3.9, "Vzz_1e21_V_per_m2": 8.9, "asymmetry": 0.03, "Vzz_axis": "at 80° to its shortest bond (to Ca)"}, "Sb2": {"isomer_shift_mm_per_s": 0.25, "quadrupole_coupling_mm_per_s": -16.88, "Vzz_1e21_V_per_m2": 38.5, "asymmetry": 0.52, "Vzz_axis": "towards a neighbouring Sb"}, "Sb3": {"isomer_shift_mm_per_s": 0.85, "quadrupole_coupling_mm_per_s": -5.83, "Vzz_1e21_V_per_m2": 13.3, "asymmetry": 0.4, "Vzz_axis": "at 51° to its shortest bond (to Zn)"}, "Sb4": {"isomer_shift_mm_per_s": 0.89, "quadrupole_coupling_mm_per_s": -9.59, "Vzz_1e21_V_per_m2": 21.9, "asymmetry": 0.39, "Vzz_axis": "towards a neighbouring Zn"}, "Sb5": {"isomer_shift_mm_per_s": 1.27, "quadrupole_coupling_mm_per_s": 4.08, "Vzz_1e21_V_per_m2": -9.3, "asymmetry": 0.21, "Vzz_axis": "at 48° to its shortest bond (to Ca)"}}, "mean_isomer_shift_mm_per_s": 0.91}, "ground_state": {"method": "r²SCAN+rVV10", "program": "dft", "energy_above_hull_meV_per_atom": 0, "magnetic_order": "none"}, "notes_on_the_results": {"notes": ["By Löwdin's projections, Sb2's valence shell holds 1.62 s and 3.91 p electrons, of which the p orbital along the axis of Vzz holds 0.98 electrons, and the two across it 1.46 each on average; Sb3's valence shell holds 1.64 s and 4.18 p electrons, of which the p orbital along the axis of Vzz holds 1.30 electrons, and the two across it 1.44 each on average; Sb4's valence shell holds 1.62 s and 4.19 p electrons, of which the p orbital along the axis of Vzz holds 1.28 electrons, and the two across it 1.45 each on average. These counts move charge from anions to cations, so they compare only between sites with like neighbours, and to about 0.03 electron. In our tests such counts followed large changes of a gradient, but not always those of about 10%. In a few test crystals an s electron was worth about −19 mm/s of shift, and a p electron +1.", "The remaining notes are on the crystal's structure and ground state.", "The ground state's Fermi level lies about 0.3 eV below a gap of about 1.2 eV, with 2 holes between them for every 42 atoms."]}, "run_times": {"this_property": ["r²SCAN+rVV10 single point with electric field gradients, 2 runs (42 atoms): 85 s (48 k-points) and 2.2 min (108 k-points) on 16 vCPUs (AMD EPYC).", "r²SCAN+rVV10 single point (42 atoms, 72 k-points): 2.3 min on 16 vCPUs (AMD EPYC).", "Together these used 95 vCPU-minutes."]}}